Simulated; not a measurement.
{"formula": "LiZrPd", "space_group": "P4/nmm", "property": "optical response and colour of a metal", "method": {"name": "r²SCAN", "program": "dft", "known_error": "In our tests on 21 metals, its reflectance near 633 nm missed the measured one by 4 percentage points in the median, but by 19 to 28 in copper, TiN and AuAl₂, and in an earlier test by 38 in VN."}, "notes": ["The spectrum is that of independent particles, without local fields or spin–orbit coupling. The free electrons' damping isn't calculated, but taken as 0.1 eV. The transitions between bands are smeared by 0.1 eV, and their lifetimes, which would smooth peaks and dips, are left out.", "A reflectance is a flat surface's at normal incidence, and the colour is that of its mirror reflection in daylight. They and ε are means over polarisations. The film is free-standing and has that mean ε, and the sunlight is AM1.5G. The sphere is far smaller than the wavelength, and a value for a range is a mean over photon energy. The dip is the lowest clear local minimum from 390 to 750 nm, and its place is only rough.", "The lowest plasmon is taken as the first energy at which ε₁ rises through zero with an ε₂ under 2, or under 5 if that zero is sharp. The strongest peak of energy loss can lie far higher. Over 8 eV ε₁ often grazes zero, so the plasmon can be many eV wide, and another zero could have counted. Its energy hasn't been tested against measurement."], "values": {"unscreened_plasma_energy_of_free_electrons_eV": 3.64, "least_unscreened_plasma_energy_over_polarisations_eV": 3.31, "polarisation_of_plasmon_and_onset": "across c", "lowest_plasmon_eV": 10.45, "interband_onset_eV": null, "reflectance_percent": {"450 nm": 61, "550 nm": 56, "633 nm": 52, "650 nm": 53}, "permittivity_at_633_nm": {"ε1": 1.1, "ε2": 20}, "dip_in_reflectance": {"wavelength_nm": 600, "reflectance_percent": 51}, "interband_ε2": {"0.5 eV": 49, "0.75 eV": 44, "1 eV": 38, "1.25 eV": 25, "1.5 eV": 26, "2 eV": 19, "3 eV": 9.0, "5 eV": 8.1}, "colour_CIELAB": {"L*": 80, "a*": -4, "b*": -5, "C*": 6}, "sunlight_absorbed_by_an_opaque_piece_percent": 41, "daylight_through_a_10_nm_film_percent": 19, "width_of_hyperbolic_range_eV": 0.0, "absorption_of_a_small_sphere_in_water_um2_per_um3": {"400 to 700 nm": 16, "700 to 1350 nm": 5.5}, "mean_interband_ε2_from_800_to_2500_nm": 36}, "structure": {"origin_choice": 2, "cell": {"a": 3.325, "c": 9.514}, "sites": [["Li", "2c", 0.25, 0.25, 0.0727], ["Zr", "2c", 0.25, 0.25, 0.3896], ["Pd", "2c", 0.25, 0.25, 0.7687]], "relaxed_in": "r²SCAN", "starting_structure": "a guess, made by putting other elements into another crystal's structure, and relaxing or resizing it with learned potentials"}, "ground_state": {"method": "r²SCAN", "program": "dft", "energy_above_hull_meV_per_atom": 0, "magnetic_order": "none"}, "notes_on_the_results": {"notes": ["The free electrons' plasma energy is 3.64 eV (3.8 across c and 3.3 along c). The plasmon is given for light polarised across c, where the crystal conducts best. That polarisation's ε₁ first rises through zero at 0.59 eV, but with an ε₂ of 51 that is too damped to count as a plasmon. The lowest zero that is sharp, or has little loss, is the plasmon at 10.45 eV.", "Up to 8 eV, the mean ε₂ of the transitions between bands has local peaks of 26 at 2.3 eV and 9.0 at 4.3 eV. For light polarised across c, the ε₂ of the transitions between bands is already over 1 at 0.3 eV, the lowest energy that is looked at, so no onset is given. A clear window, in which it stays under 1 just above the plasmon, is looked for only where the plasmon lies under 5 eV.", "At 633 nm, depending on the polarisation, it reflects 55% across c and 46% along c, a contrast of 9 points.", "Between 0.5 and 5 eV, a small sphere of it in water absorbs with its most prominent peak at 3.76 eV, where its cross-section for each volume is 55 μm² per μm³ and ε is −2.3 + 6.8i for the polarisation that absorbs most. By 5 eV that cross-section has risen further, to 67. The sphere's plasmon needs ε₁ near −3.5 and a small ε₂.", "From 4.28 eV to 4.83 eV, ε₁ is negative for one polarisation and positive for another, and that is the widest of several such stretches. But to count as hyperbolic it has to be larger in size than ε₂ in both, and no such range is 0.05 eV wide. Within that stretch it comes nearest at 4.64 eV, where ε is −1.6 + 8.0i across c and 1.3 + 8.2i along c."]}, "run_times": {"this_property": ["r²SCAN single point with independent-particle optics (6 atoms, 588 k-points, 147-point k-mesh for the optics, 86 bands, k·p interpolation between the k-points): 18 s on 4 vCPUs (AMD EPYC)."]}}